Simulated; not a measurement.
{"material": "amorphous SiO₂/largely crystalline HfO₂ with an oxide layer of 50% B and 50% Ba, at 10.9×10¹⁴ cations/cm²", "family": "thinner and thicker dipole layers between amorphous silica and largely crystalline hafnia", "design": {"dopant": "B", "codopant": "Ba", "share": 50, "cations": 12}, "added_cations_1e14_per_cm2": {"B": 5.44, "Ba": 5.44}, "method": "Learned potentials made this structure. NEP89 quenched the two films, and PET-MAD relaxed them, and then, with every mass set to 25 u, melted the middle of the stack at 5000 K, held it at 3200 K for 4.5 ps, cooled it to 1400 K in 9 ps and then to 100 K, and relaxed it. r²SCAN at 500 eV (PAW, Γ point, dipole correction) then relaxed it for up to 12 steps, towards 0.12 eV/Å. Atoms tagged 0 stayed where the potentials put them, and those tagged 2 moved as one body. The undoped stacks' and crystalline oxides' values were calculated beforehand in the DFT code, with the same PAW files. A threshold shift is the vacuum step of a blank, which is the same stack with a layer of HfO₂, less this stack's. The blank's layer has as many cations as this one. What HSE06 adds to the blank is taken from a blank with eight. No cell was tested for whether bonds still join the silica to the hafnia.", "check_against_measurements": "At this dose the method failed its check. With La, Al and Y, mean shifts from the blank were 0.37 V off, where predicting no shift gives 0.29, though the three came out in the measured order. From the stack with no layer, which wasn't the check's zero, they were 0.20 V off. The measured values were interpolated or scaled from other doses, and the other elements and quantities are unchecked at this one. No measured shift was compared for B. No measured shift was compared for Ba.", "limits": "There is no silicon channel, gate metal or fixed charge, and the layer was put at the interface by hand. The potentials have no explicit long-range electrostatics. PET-MAD's energies favour large dipoles more than r²SCAN's do, so it probably exaggerates differences between layers. The slab's free faces can set its gap. The melt's height is fixed by an assumed volume for each oxide, which the added thickness mostly repeats.", "note": "This is one small glass. Its step scatters from glass to glass by 0.6 to 1.2 V, depending on the layer, so only the mean of many is a prediction. A state's shares are as the DFT code divides it among the atoms, and another division would give other shares.", "zero_of_the_shifts": "The blank only adds HfO₂ to HfO₂, which should shift nothing, yet its vacuum step lies 0.41 ± 0.05 V from that of the stack with no layer, for an unknown cause. So the zero of these shifts is unsure by about that much, and those from the blank were mostly more negative than the measured ones.", "threshold_shift_of_all_cells_V": {"mean": -1.171, "standard_error": 0.091, "cells": 126, "mean_from_the_stack_with_no_layer": -0.758}, "r2SCAN": {"vacuum_step_hafnia_less_silica_eV": -1.407, "slab_gap_eV": 3.56, "highest_filled_state_shares": {"O": 0.95, "Si": 0.03, "Hf": 0.0, "B": 0.0, "Ba": 0.02}, "lowest_empty_state_shares": {"O": 0.39, "Si": 0.0, "Hf": 0.6, "B": 0.0, "Ba": 0.0}, "threshold_shift_V": -0.349, "largest_force_left_eV_per_angstrom": 1.254, "dopants": {"B": {"effective_coordination_number": 2.9, "oxygen_bond_angstrom": 1.37, "share_of_its_oxygens_on_Si": 0.07, "share_of_its_oxygens_on_Hf": 0.57}, "Ba": {"effective_coordination_number": 5.11, "oxygen_bond_angstrom": 2.675, "share_of_its_oxygens_on_Si": 0.67, "share_of_its_oxygens_on_Hf": 0.19}}, "Si_O_Si_bridges": 42, "oxygens_on_one_Si": 12, "O_O_bonds": 0}, "structure_from_the_learned_potentials": {"cell_angstrom": [10.5, 10.5, 30.0], "elements": "O O O O O O O O O Si O O Si Si O Si Si Si O O O O O O O Si O O O O O Si O O O O O O O O O O Si Si Si O Si O O O Si O O O Si Si O O Si Si Si O Si O Si Si O O Si O Si Si O Hf O O Hf Hf Hf O O Hf Hf O O O O Hf O O O O Hf Hf Hf Hf Hf O O O O Hf Hf O O O Hf O Hf O O O Hf Hf O O Hf O O Hf O Hf O O O Hf Hf O O O O O O Hf O O O O O O O O O O O B B O O B Ba Ba O O B O Ba Ba O Ba B Ba O O O O O O O B O", "tags": "011011101101010001010010001001110010000111001101111111010001000001001111211122121221111211221111112221122222122211212222221212211111221222121111111111111111111111111111111", "positions_angstrom": [[2.528, 2.356, 7.556], [0.534, 9.255, 12.726], [7.696, 1.627, 15.587], [9.384, 2.866, 5.284], [9.911, 3.542, 11.626], [0.076, 1.054, 11.655], [8.442, 8.631, 19.969], [5.701, 1.542, 7.942], [4.112, 1.454, 10.023], [1.06, 10.224, 11.592], [9.777, 0.232, 5.553], [2.586, 5.55, 14.019], [1.121, 2.605, 8.33], [7.546, 2.956, 14.551], [4.651, 5.591, 5.014], [5.046, 5.304, 8.168], [5.757, 1.38, 6.329], [1.355, 7.902, 9.745], [10.267, 6.33, 7.369], [8.822, 3.899, 13.993], [6.161, 8.542, 7.671], [0.676, 4.146, 8.174], [7.374, 9.126, 12.166], [8.3, 8.687, 6.002], [2.06, 7.514, 8.154], [2.782, 2.344, 5.938], [4.948, 10.185, 12.093], [6.246, 7.569, 5.228], [6.214, 5.723, 7.136], [2.305, 7.248, 10.821], [1.164, 9.534, 10.094], [9.545, 4.689, 12.714], [2.756, 3.814, 5.25], [6.211, 10.37, 5.854], [6.486, 2.208, 10.528], [10.495, 1.789, 7.489], [9.468, 9.701, 8.008], [2.093, 6.323, 5.845], [4.251, 1.66, 5.716], [5.796, 8.95, 10.114], [1.197, 2.344, 9.887], [7.661, 7.259, 9.697], [6.706, 8.83, 6.174], [8.045, 3.649, 5.87], [5.839, 8.829, 11.783], [4.584, 2.146, 12.432], [3.29, 5.213, 5.832], [6.665, 9.7, 16.246], [1.938, 3.156, 12.283], [5.1, 6.548, 9.2], [4.011, 0.88, 11.573], [5.18, 3.915, 9.077], [7.084, 2.177, 13.174], [5.847, 4.344, 12.208], [1.117, 7.121, 6.883], [6.078, 2.806, 12.048], [1.428, 1.684, 5.289], [7.371, 4.934, 5.042], [9.78, 4.975, 8.135], [0.737, 2.587, 11.452], [6.162, 5.963, 5.531], [6.855, 2.518, 5.893], [9.676, 9.382, 6.437], [8.59, 4.231, 7.31], [10.389, 1.69, 5.857], [6.213, 7.776, 9.116], [3.717, 4.89, 7.362], [0.492, 8.458, 6.192], [6.59, 0.806, 16.593], [9.122, 5.132, 9.565], [5.335, 2.291, 9.328], [8.96, 6.508, 10.384], [3.633, 9.103, 24.986], [3.694, 4.017, 19.807], [0.07, 5.474, 21.336], [0.328, 3.71, 17.534], [1.884, 2.702, 24.556], [1.884, 7.951, 24.554], [7.159, 9.087, 18.289], [7.136, 6.662, 24.922], [2.563, 2.462, 19.016], [3.633, 5.287, 23.456], [5.384, 7.95, 24.554], [2.583, 7.891, 15.995], [0.906, 4.538, 15.452], [5.428, 3.109, 19.584], [7.13, 6.064, 21.202], [0.138, 0.038, 23.455], [9.503, 0.761, 19.088], [9.931, 7.701, 15.72], [0.132, 3.853, 24.98], [5.383, 9.418, 23.166], [1.904, 1.44, 20.821], [5.3, 1.528, 20.725], [5.318, 6.85, 20.84], [8.991, 1.644, 20.758], [8.983, 6.84, 20.725], [0.428, 7.898, 20.473], [0.135, 6.663, 24.922], [3.635, 1.413, 24.928], [1.885, 4.166, 23.164], [3.344, 1.371, 17.455], [3.664, 9.398, 19.716], [8.886, 9.421, 23.162], [1.886, 1.44, 22.974], [8.887, 6.692, 22.968], [8.884, 2.7, 24.549], [0.135, 9.105, 24.98], [10.424, 4.203, 19.466], [7.131, 3.851, 24.975], [5.381, 1.438, 22.968], [7.135, 1.411, 24.919], [10.378, 9.575, 19.365], [1.834, 6.565, 20.888], [5.384, 6.689, 22.971], [7.125, 0.783, 21.2], [5.382, 2.701, 24.549], [8.883, 4.17, 23.161], [8.89, 1.442, 22.966], [0.134, 5.286, 23.454], [1.887, 6.688, 22.971], [7.134, 0.035, 23.453], [0.119, 0.185, 21.322], [3.634, 3.854, 24.982], [4.414, 6.475, 16.849], [7.133, 5.287, 23.454], [3.634, 0.036, 23.46], [1.925, 5.184, 19.443], [1.855, 10.333, 19.424], [3.702, 0.148, 21.35], [3.768, 5.434, 21.332], [5.629, 8.578, 19.732], [1.887, 9.415, 23.162], [8.885, 7.953, 24.55], [3.424, 7.867, 20.96], [3.634, 6.662, 24.926], [0.134, 1.412, 24.926], [5.382, 4.168, 23.16], [4.519, 0.572, 18.983], [7.135, 9.103, 24.979], [3.552, 2.7, 21.302], [0.429, 2.745, 20.833], [9.344, 5.888, 19.035], [8.672, 3.353, 19.886], [10.276, 7.397, 10.042], [2.157, 8.954, 16.939], [1.227, 3.683, 16.501], [6.574, 7.09, 17.707], [6.676, 4.016, 15.348], [3.451, 7.415, 16.937], [8.71, 5.469, 16.481], [3.556, 5.18, 11.369], [5.068, 7.565, 12.344], [8.795, 5.945, 11.926], [1.338, 5.143, 14.26], [4.979, 5.846, 19.053], [4.245, 3.748, 14.684], [2.807, 8.141, 13.362], [0.321, 5.438, 13.367], [8.502, 10.439, 9.969], [5.394, 6.468, 17.888], [8.747, 9.526, 14.124], [2.565, 10.25, 16.679], [6.996, 0.606, 18.168], [2.356, 2.88, 16.416], [5.098, 1.529, 16.427], [3.18, 8.225, 18.047], [9.101, 8.898, 17.619], [0.82, 8.8, 17.453], [10.106, 8.392, 16.818], [2.543, 0.336, 11.928]]}, "structure_after_r2SCAN": {"cell_angstrom": [10.5, 10.5, 30.0], "elements": "O O O O O O O O O Si O O Si Si O Si Si Si O O O O O O O Si O O O O O Si O O O O O O O O O O Si Si Si O Si O O O Si O O O Si Si O O Si Si Si O Si O Si Si O O Si O Si Si O Hf O O Hf Hf Hf O O Hf Hf O O O O Hf O O O O Hf Hf Hf Hf Hf O O O O Hf Hf O O O Hf O Hf O O O Hf Hf O O Hf O O Hf O Hf O O O Hf Hf O O O O O O Hf O O O O O O O O O O O B B O O B Ba Ba O O B O Ba Ba O Ba B Ba O O O O O O O B O", "tags": "011011101101010001010010001001110010000111001101111111010001000001001111211122121221111211221111112221122222122211212222221212211111221222121111111111111111111111111111111", "positions_angstrom": [[2.528, 2.356, 7.556], [0.696, 9.282, 12.625], [8.561, 2.01, 15.232], [9.384, 2.866, 5.284], [10.07, 3.67, 11.339], [0.079, 1.033, 11.524], [10.085, 9.426, 19.648], [5.701, 1.542, 7.942], [4.171, 1.492, 10.028], [1.178, 10.268, 11.494], [9.777, 0.232, 5.553], [3.051, 5.634, 13.551], [1.121, 2.605, 8.33], [8.081, 3.349, 14.424], [4.651, 5.591, 5.014], [5.046, 5.304, 8.168], [5.757, 1.38, 6.329], [1.474, 7.93, 9.713], [10.267, 6.33, 7.369], [9.366, 4.089, 13.75], [6.161, 8.542, 7.671], [0.676, 4.146, 8.174], [7.6, 9.495, 12.074], [8.3, 8.687, 6.002], [2.06, 7.514, 8.154], [2.782, 2.344, 5.938], [5.027, 10.267, 12.135], [6.246, 7.569, 5.228], [6.214, 5.723, 7.136], [2.458, 7.257, 10.758], [1.327, 9.566, 10.02], [9.916, 4.859, 12.456], [2.756, 3.814, 5.25], [6.211, 10.37, 5.854], [6.56, 2.314, 10.508], [10.495, 1.789, 7.489], [9.468, 9.701, 8.008], [2.093, 6.323, 5.845], [4.251, 1.66, 5.716], [5.782, 8.884, 10.248], [1.358, 2.346, 9.864], [7.731, 7.387, 9.683], [6.706, 8.83, 6.174], [8.045, 3.649, 5.87], [6.081, 9.004, 11.907], [4.712, 2.278, 12.372], [3.29, 5.213, 5.832], [7.658, 10.191, 16.217], [1.889, 3.062, 12.352], [5.144, 6.548, 9.2], [4.113, 0.978, 11.61], [5.192, 3.916, 9.038], [7.202, 2.767, 13.191], [5.789, 4.609, 11.882], [1.117, 7.121, 6.883], [6.115, 3.056, 12.003], [1.428, 1.684, 5.289], [7.371, 4.934, 5.042], [9.78, 4.975, 8.135], [0.761, 2.555, 11.394], [6.162, 5.963, 5.531], [6.855, 2.518, 5.893], [9.676, 9.382, 6.437], [8.59, 4.231, 7.31], [10.389, 1.69, 5.857], [6.228, 7.808, 9.151], [3.717, 4.89, 7.362], [0.492, 8.458, 6.192], [7.64, 1.316, 16.427], [9.078, 5.223, 9.522], [5.385, 2.32, 9.33], [9.045, 6.638, 10.293], [5.235, 9.87, 24.621], [5.289, 4.773, 19.446], [1.694, 6.283, 20.991], [1.725, 4.351, 17.293], [3.486, 3.469, 24.191], [3.487, 8.718, 24.188], [8.644, 9.792, 18.076], [8.738, 7.429, 24.557], [4.043, 3.32, 18.66], [5.235, 6.054, 23.09], [6.986, 8.717, 24.189], [4.051, 8.557, 15.753], [1.521, 4.537, 15.017], [7.034, 3.868, 19.249], [8.732, 6.864, 20.828], [1.74, 0.804, 23.09], [10.988, 1.486, 18.694], [11.188, 7.956, 15.525], [1.734, 4.62, 24.614], [6.985, 10.184, 22.801], [3.49, 2.214, 20.446], [6.861, 2.257, 20.324], [6.891, 7.606, 20.508], [10.573, 2.398, 20.394], [10.598, 7.611, 20.383], [2.081, 8.688, 20.016], [1.737, 7.43, 24.557], [5.238, 2.18, 24.563], [3.487, 4.933, 22.799], [4.471, 2.036, 17.126], [5.174, 10.131, 19.357], [10.488, 10.188, 22.797], [3.488, 2.207, 22.609], [10.49, 7.459, 22.603], [10.486, 3.467, 24.184], [1.737, 9.872, 24.615], [12.044, 4.973, 19.192], [8.733, 4.618, 24.61], [6.983, 2.205, 22.603], [8.737, 2.178, 24.554], [11.938, 10.342, 18.936], [3.463, 7.371, 20.513], [6.986, 7.456, 22.605], [8.71, 1.536, 20.833], [6.984, 3.468, 24.184], [10.486, 4.937, 22.796], [10.492, 2.208, 22.601], [1.736, 6.053, 23.089], [3.489, 7.455, 22.605], [8.736, 0.802, 23.088], [1.741, 0.927, 20.901], [5.236, 4.621, 24.616], [5.986, 7.338, 16.501], [8.735, 6.054, 23.088], [5.236, 0.803, 23.094], [3.516, 5.967, 19.09], [3.414, 11.232, 18.84], [5.207, 0.903, 21.004], [5.363, 6.19, 20.969], [7.196, 9.367, 19.492], [3.489, 10.182, 22.797], [10.488, 8.72, 24.185], [5.039, 8.661, 20.726], [5.236, 7.428, 24.56], [1.737, 2.179, 24.56], [6.984, 4.935, 22.794], [5.936, 1.34, 18.663], [8.737, 9.87, 24.614], [5.137, 3.454, 20.921], [1.99, 3.502, 20.549], [10.913, 6.628, 18.728], [10.258, 4.104, 19.527], [10.408, 7.431, 9.967], [3.304, 9.68, 16.213], [2.327, 4.097, 16.09], [8.166, 7.772, 17.43], [7.534, 4.488, 15.344], [4.955, 8.234, 16.756], [9.87, 5.63, 16.434], [3.278, 4.858, 11.057], [5.588, 7.799, 12.822], [9.028, 6.108, 11.86], [1.837, 5.148, 13.814], [6.525, 6.584, 18.703], [5.376, 5.449, 14.416], [2.992, 8.172, 13.151], [0.791, 5.547, 12.965], [8.445, 10.661, 9.86], [6.942, 7.231, 17.561], [9.102, 9.571, 14.054], [3.784, 10.9, 16.11], [8.38, 1.268, 17.882], [3.561, 3.5, 15.939], [6.21, 2.055, 16.227], [4.827, 8.787, 17.965], [10.468, 9.568, 17.152], [2.174, 9.413, 16.956], [11.384, 8.857, 16.448], [2.626, 0.427, 11.886]]}, "run_times": ["melt and quench of 2 cells with the learned potential PET-MAD, 64 runs (171 atoms): 2,115 to 7,243 s each on 4 vCPUs (AMD EPYC, Intel Xeon).", "r²SCAN relaxation, 126 runs (171 atoms): 145 to 894 s each on 16 vCPUs (AMD EPYC, Intel Xeon).", "HSE06 single point, 4 runs (171 atoms): 556 to 896 s each on 16 vCPUs (AMD EPYC, Intel Xeon)."]}